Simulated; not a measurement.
{"formula": "Y2MgZn16", "space_group": "R3m", "property": "orbital make-up of the electronic states", "method": {"name": "r²SCAN, with Löwdin's projections of the states", "program": "our DFT code", "known_error": "In our tests on 61 crystals, our DFT code and VASP agreed within 0.05 eV on a centre and 1 point on a share nine times in ten, but another choice of orbitals often changes a share by 10 to 60% of itself, and typically moves a centre by 0.1 eV, or by 0.3 for an early metal's d and 0.7 for a metal's p."}, "notes": ["Our DFT code projects the states on free atoms' orbitals, made orthogonal by Löwdin's method, and our own script averages over energy, so counts and shares are approximate.", "A shell's centre is the mean energy of the middle 80% of its filled states, over all its element's atoms, and its marks are the means around their 10% and 90% points. Its count includes its share of the bonds, so a formally empty shell has one too.", "In our tests against measurement (in arXiv:1505.05245 and arXiv:2007.11150), r²SCAN put the d states of Zn and Cd 1.6 to 3.2 eV too high.", "Energies are from the Fermi level, and states are counted down to −17 eV. A shell may have gaps between its marks, so its centre is a mean and needn't be a level. Weight in a distant band can pull a mark far out, and the centre too.", "Densities of states are of both spins, and are converged to about 5%, except beside narrow peaks and in dips. Those at the Fermi level are averaged over about 0.1 eV, so beside a steep edge they take in its tail.", "The d shell of Y is wide enough to take in part of the neighbours' states, so its weight in the filled states and at the Fermi level can be too high."], "caution": "Some of these results are doubtful; see the notes after them.", "structure": {"cell": {"a": 8.909, "c": 13.048}, "sites": [["Y", "3a", 0, 0, 0], ["Y", "3a", 0, 0, 0.3218], ["Mg", "3a", 0, 0, 0.5677], ["Zn", "3a", 0, 0, 0.7717], ["Zn", "9b", 0.1625, 0.8375, 0.1468], ["Zn", "9b", 0.1684, 0.8316, 0.4945], ["Zn", "9b", 0.1716, 0.8284, 0.8412], ["Zn", "18c", 0.0001, 0.2972, 0.6614]], "relaxed_in": "r²SCAN", "starting_structure": "a calculated one from the Alexandria database"}, "values": {"filled_shells": {"Y 4d": {"electrons_per_atom": 3.0, "centre_eV": -2.08, "lower_mark_eV": -6.6, "upper_mark_eV": -0.3}, "Zn 3d": {"electrons_per_atom": 10.0, "centre_eV": -7.78, "lower_mark_eV": -8.5, "upper_mark_eV": -7.2}}, "states_at_the_fermi_level_per_eV_per_atom": 0.22, "mean_states_per_eV_per_atom_in_ranges_from_the_fermi_level": {"−1.5 to 0 eV": 0.33, "−0.3 to 0 eV": 0.26, "0 to 0.3 eV": 0.2, "0 to 1.5 eV": 0.21}, "shares_at_the_fermi_level_percent": {"Y 4d": 33, "Zn 3d": 2, "the rest": 65}, "states_at_the_fermi_level_per_eV_per_atom_of_its_element": {"Y 4d": 0.69, "Zn 3d": 0.005}}, "ground_state": {"method": "r²SCAN", "program": "our DFT code", "energy_above_hull_meV_per_atom": 3, "magnetic_order": "none"}, "notes_on_the_results": {"notes": ["Within 1.5 eV of the Fermi level the density of states, per eV and atom and averaged over about 0.1 eV, is highest (0.42) at −1.30 eV. Within 1.5 eV of the Fermi level it is lowest (0.16) at +0.65 eV.", "The rest of the states lies in shells that aren't named, such as most elements' outer s, or in no orbital, as between the atoms. At the Fermi level it is so large that the named shells are a poor description. Most metals' empty p shells aren't projected on, so their neighbours' counts and shares take in part of that weight."]}, "run_times": {"this_property": ["Our DFT code, r²SCAN single point with density of states (19 atoms, 6×6×6 k-mesh, 10×10×10 k-mesh for the density of states): 65 s on 16 vCPUs (AMD EPYC)."]}}